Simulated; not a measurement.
{"formula": "YCu2Ge2", "space_group": "P4/nmm", "property": "relaxed structure and formation energy", "method": {"name": "r²SCAN", "program": "dft", "known_error": "On alloys and other crystals with few anions or none in our tests, it missed measured formation enthalpies by 0.05 eV per atom and volumes by 1.5% on average. Its competing phases and elements may have used any of our builds. Put on one zero, their energies agreed within 0.13 meV per atom in nine of ten, but about one magnetic run in fifty ended in another state."}, "notes": ["A learned potential took the relaxation's first steps, and DFT finished it. No distortion of lower symmetry was looked for, except any that an order of spins or orbitals brings, so the crystal may be unstable against one.", "The hull is built from a list of measured and predicted phases of these elements, in the same method. Most of those were relaxed by a learned potential and then loosely by DFT, which in a few left the potential's cell as it was.", "In our tests the cohesive energies of 22 transition metals missed by 0.4 eV per atom on average, and a compound carries its elements' errors in proportion.", "The states at the Fermi level are averaged over about 0.1 eV.", "A label such as Cu1 counts that element's sites, in the structure's order.", "The formation energy is relative to hcp Y (ferromagnetic in r²SCAN, unlike the real metal; the moments lower that metal by about 40 meV per Y atom), fcc Cu and diamond Ge."], "values": {"formation_energy_eV_per_atom": -0.504, "energy_above_hull_meV_per_atom": 47, "cohesive_energy_eV_per_atom": 4.44, "band_gap_eV": 0.0, "states_at_fermi_level_per_eV_per_atom": 0.35, "unenhanced_sommerfeld_coefficient_mJ_per_K2_per_mol_of_atoms": 0.82, "density_g_per_cm3": 7.15, "volume_Å3_per_atom": 16.78, "magnetic_order": "none", "dimensions_of_bonding": 3, "is_polar": false, "nearest_neighbours_Å": {"Cu–Ge": 2.35, "Y–Ge": 3.1}, "neighbours": {"Y": "8 Ge (4 at 3.10 and 4 at 3.28 Å) and 8 Cu (4 at 3.14 and 4 at 3.20 Å) [1 more Ge at 3.79 Å]", "Cu1": "4 Ge at 2.44 Å, 4 Cu at 2.89 Å and 4 Y at 3.20 Å", "Cu2": "5 Ge (1 at 2.35 and 4 at 2.45 Å) and 4 Y at 3.14 Å", "Ge1": "4 Cu at 2.45 Å, 4 Ge at 2.89 Å and 4 Y at 3.28 Å [distorted cuboctahedron]", "Ge2": "5 Cu (1 at 2.35 and 4 at 2.44 Å) and 4 Y at 3.10 Å"}, "lowest_mixture_of_other_formulas": [{"formula": "Y3Cu4Ge4", "space_group": "Immm", "share_of_atoms": 0.733, "formation_energy_eV_per_atom": -0.689, "structure_is_from": "the Materials Project"}, {"formula": "Cu", "share_of_atoms": 0.133}, {"formula": "Ge", "share_of_atoms": 0.133}], "energy_above_that_mixture_meV_per_atom": 1}, "structure": {"origin_choice": 2, "cell": {"a": 4.085, "c": 10.056}, "sites": [["Y", "2c", 0.25, 0.25, 0.2445], ["Cu", "2a", 0.75, 0.25, 0], ["Cu", "2c", 0.25, 0.25, 0.6342], ["Ge", "2b", 0.75, 0.25, 0.5], ["Ge", "2c", 0.25, 0.25, 0.8676]], "relaxed_in": "r²SCAN", "before_relaxation": {"source": "a calculated one from the Alexandria database", "space_group": "P4/nmm", "origin_choice": 2, "cell": {"a": 4.107, "c": 10.196}, "sites": [["Y", "2c", 0.25, 0.25, 0.2431], ["Cu", "2a", 0.75, 0.25, 0], ["Cu", "2c", 0.25, 0.25, 0.6358], ["Ge", "2b", 0.75, 0.25, 0.5], ["Ge", "2c", 0.25, 0.25, 0.8675]]}}, "notes_on_the_results": {"notes": ["The crystal lies 47 meV per atom above another structure of this formula, one from the Materials Project in space group I4/mmm. That structure has a formation energy of −0.552 eV per atom and 16.7 Å³ per atom, and is listed with 5 atoms in its primitive cell. On its own mesh of k-points, that structure's gap is zero in r²SCAN. The Materials Project or the COD lists a sample in that space group.", "No lower state came from starting with parallel or opposed spins."]}, "run_times": {"relaxation_and_ground_state": ["The learned potential PET-MAD, first guess at the structure, which DFT may not use (10 atoms): 13 s on 4 vCPUs (AMD EPYC).", "r²SCAN single point, 10 runs: from 6 s (10 atoms, 196 k-points, light settings) to 27 s (20 atoms, 98 k-points, spin-polarised, light settings) on 4 vCPUs, summing to 2.6 min.", "r²SCAN single point, 2 runs (20 atoms, 108 k-points, spin-polarised, light settings): 10 to 15 s each on 16 vCPUs (AMD EPYC).", "r²SCAN relaxation, 2 runs (10 atoms, 5 steps): 13 s (576 k-points) and 19 s (256 k-points) on 16 vCPUs.", "r²SCAN single point with band energies (10 atoms, 256 k-points, bands at 148 k-points): 8 s on 16 vCPUs (AMD EPYC).", "Together these used 29 vCPU-minutes."]}}